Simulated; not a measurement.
{"formula": "Sr4PdSn", "space_group": "C2/c", "property": "plasma frequency and Fermi velocity", "method": {"name": "r²SCAN", "program": "The DFT code and BoltzTraP2 26.3.1", "known_error": "In our tests on 28 metals, its plasma frequencies missed the measured ones by 13% in the median and were mostly too high, most of all in the magnets Fe and FeSn, at 1.7 and 2.6 times the measured."}, "notes": ["BoltzTraP2 interpolated the bands from 361 irreducible k-points. The sums over the Fermi surface are at 300 K, without spin–orbit coupling. The plasma frequency is Drude's, unscreened. All electrons are taken to have one mean free path λ, which isn't calculated. Correlations that make electrons heavier are left out."], "values": {"plasma_frequency_eV": 2.03, "rms_fermi_velocity_1e5_m_per_s": 3.3, "resistivity_times_mean_free_path_1e-16_ohm_m2": 42.0, "lowest_plasma_frequency_eV": 1.79, "highest_plasma_frequency_eV": 2.35, "resistivity_times_mean_free_path_along_best_axis_1e-16_ohm_m2": 34.5, "resistivity_times_mean_free_path_along_worst_axis_1e-16_ohm_m2": 51.8}, "structure": {"cell": {"a": 10.143, "b": 14.918, "c": 7.288, "beta": 123.67}, "sites": [["Sr", "8f", 0.1198, 0.1787, 0.0901], ["Sr", "8f", 0.2115, 0.4448, 0.279], ["Pd", "4e", 0, 0.0046, 0.25], ["Sn", "4e", 0, 0.6347, 0.25]], "relaxed_in": "r²SCAN", "starting_structure": "a calculated one from the Alexandria database"}, "ground_state": {"method": "r²SCAN", "program": "dft", "energy_above_hull_meV_per_atom": 86, "magnetic_order": "none"}, "notes_on_the_results": {"notes": ["The plasma frequency is 2.35 eV at 8° from [10−1], 1.93 along b and 1.79 at 14° from [101], with a root mean square of 2.03. On their own k-mesh, these sums have 0.56 states per eV and atom at the Fermi level.", "The resistivity times λ is 34.5 × 10⁻¹⁶ Ω m² at 9° from [10−1], 43.3 along b and 51.8 at 13° from [101], with a harmonic mean of 42.0."]}, "run_times": {"this_property": ["r²SCAN single point with band energies, 5 runs (12 atoms, 105 k-points): from 9 s (bands at 54 k-points) to 61 s (bands at 320 k-points) on 16 vCPUs, summing to 2.6 min.", "BoltzTraP2, band interpolation and Boltzmann transport, 3 runs (12 atoms, 6 bands): from 2 s (54 irreducible k-points) to 3 s (361 irreducible k-points) on 4 vCPUs (AMD EPYC), summing to 7 s.", "Together these used 42 vCPU-minutes."]}}